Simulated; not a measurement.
{"formula": "Sr2Co2O5", "space_group": "Ima2", "property": "relaxed structure and ground state", "method": {"name": "PBE+D3", "program": "dft", "in_general": "The crystal is relaxed with density functional theory in a plane-wave PAW code, using PBE+D3, with spin. That is PBE, a GGA functional, with the D3(BJ) correction for dispersion forces. DFT starts from a learned potential's guess (PET-MAD or PET-OMat) where that lies near the starting structure, and from the starting structure too where the guess goes far. A few collinear magnetic orders are tried wherever a moment survives, and the relaxation keeps the starting symmetry unless such an order lowers it. All this is at 0 K, for perfectly ordered crystals, without zero-point energy, spin–orbit coupling or a Hubbard U.", "caveats": ["The ground state's runs didn't search the filling of the open d or f shell, so a state of lower energy, perhaps with a gap, may have been missed."]}, "structure": {"cell": {"a": 16.201, "b": 5.403, "c": 5.331}, "sites": [["Sr", "8c", 0.1106, 0.0083, 0], ["Co", "4a", 0, 0, 0.4972], ["Co", "4b", 0.25, 0.5646, 0.038], ["O", "4b", 0.25, 0.6085, 0.3961], ["O", "8c", 0.0035, 0.7486, 0.2491], ["O", "8c", 0.1428, 0.0249, 0.4887]], "relaxed_in": "PBE+D3", "starting_structure": "a measured one from the Crystallography Open Database", "before_relaxation": {"space_group": "Ima2", "cell": {"a": 15.778, "b": 5.574, "c": 5.47}, "sites": [["Sr", "8c", 0.1116, 0.0102, 0], ["Co", "4a", 0, 0, 0.496], ["Co", "4b", 0.25, 0.563, 0.02], ["O", "4b", 0.25, 0.6284, 0.372], ["O", "8c", 0.0055, 0.7456, 0.249], ["O", "8c", 0.1425, 0.0376, 0.504]]}}, "values": {"volume_Å3_per_atom": 12.96, "density_g_per_cm3": 5.31, "formation_energy_eV_per_atom": -1.867, "band_gap_eV": 0.0, "magnetic_order": "ferrimagnetic", "net_spin_moment_μB_per_formula_unit": 1.16, "largest_atomic_spin_moment_μB": 2.44}, "measured": ["Measured at an unlisted temperature: a = 15.778 Å, b = 5.574 Å and c = 5.470 Å (Solid State Sciences 10, 1924, 2008; COD 1528661). The relaxed volume is 3.0% smaller. In the measured cell, the relaxed fractional coordinates put every atom within 0.17 Å of its measured place."], "notes_on_the_results": {"notes": ["Relaxed Sr₂Co₂O₅: space group Ima2, 18 atoms in the primitive cell, 12.96 Å³ per atom, 5.31 g/cm³", "Neighbours: Sr has 9 O at 2.41 to 2.93 Å. Co1 has 6 O (4 at 1.90 and 2 at 2.32 Å) [CoO₆ octahedron, uneven bonds]. Co2 has 4 O (2 at 1.82 and 2 at 1.92 Å) [CoO₄, with angles of 100, 101, 106 and 145°]. O1 has 2 Co at 1.92 Å (120° apart) and 2 Sr at 2.41 Å. O2 has 2 Co at 1.90 Å (176° apart) and 4 Sr (1 at 2.59, 1 at 2.60 and 2 at 2.63 Å). O3 has 2 Co at 1.82 and 2.32 Å (159° apart) and 4 Sr at 2.58 to 2.93 Å. The shortest Sr–Co distance is 3.20 Å, Co–Co 3.33 Å and Sr–Sr 3.58 Å.", "Formation energy: −1.867 eV per atom, from fcc Sr (space group Fm-3m), ferromagnetic hcp Co (space group P6_3/mmc) and O₂ molecules.", "Magnetism: ferrimagnetic, with a net moment of 1.16 μB per formula unit (μ₀M = 0.116 T). Spins are parallel out to 3.80 Å, and opposed in all of the Co1–Co2 pairs at 4.07 Å and in none of the Co2–Co2 pairs at 4.32 Å. The pairs that O bridges at over 140° are Co–O–Co at 3.80 Å (176°), all parallel; and Co–O–Co at 4.07 Å (159°), all opposed. The moments within atomic spheres, whose radii are about 0.4 of each atom's shortest bond and so grow with it, are Co1 −1.97, Co2 2.43, O1 0.34, O2 −0.15, O3 0.20 μB.", "This is the lowest state found from 11 collinear starts. On the structure relaxed from parallel spins, rougher runs with fewer k-points give the states these energies in meV per Co, by the share of pairs that are opposed: this order (none of Co2–Co2 at 3.34 Å, none of Co1–Co1 at 3.79 Å and all of Co1–Co2 at 4.08 Å), −96; all of Co2–Co2 at 3.34 Å, none of Co1–Co1 at 3.79 Å and half of Co1–Co2 at 4.08 Å, −79; none of Co2–Co2 at 3.34 Å, none of Co1–Co1 at 3.79 Å and half of Co1–Co2 at 4.08 Å, −50; parallel, 0; all of Co2–Co2 at 3.34 Å, all of Co1–Co1 at 3.79 Å and all of Co1–Co2 at 4.08 Å, +7.5. With each relaxed and with the full k-points, this state lies 103 meV per Co below parallel spins. The list leaves out further states, from −37 up.", "Band gap (PBE+D3): none, so it is a metal. The density of states at the Fermi level, averaged over about 0.1 eV, is 0.38 per eV per atom. Its spin polarisation is 65%, in favour of the majority spin."]}, "run_times": {"this_calculation": ["PBE+D3 single point, 5 runs (18 atoms): from 16 s (120 k-points, light settings) to 34 s (36 k-points, spin-polarised) on 4 vCPUs, summing to 2.2 min.", "PBE+D3 single point, 10 runs (spin-polarised): from 11 s (18 atoms, 120 k-points, light settings) to 43 s (36 atoms, 64 k-points, light settings) on 16 vCPUs, summing to 4.8 min.", "PBE+D3 relaxation, 2 runs (18 atoms, 147 k-points, spin-polarised): 24 s (8 steps) and 28 s (6 steps) on 16 vCPUs.", "PBE+D3 single point with band energies (18 atoms, 392 k-points, bands at 184 k-points, spin-polarised): 73 s on 16 vCPUs (Intel Xeon).", "s-dftd3, D3 dispersion energies at several volumes (18 atoms): 1 s on 4 vCPUs (AMD EPYC).", "Together these used 2.0 vCPU-hours."]}}